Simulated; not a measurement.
{"formula": "Ti2CrSi6", "space_group": "C222", "property": "magnetic ground state among collinear orders", "method": {"name": "r²SCAN", "program": "dft", "known_error": "On metals of V to Ni other than oxides and halides in our tests, it told rightly whether a magnet has a net moment or is an antiferromagnet in 82 of 96, made strong magnets' net moments 14% too large on average, and gave moments to 13 of 22 that have no magnetic order. Its competing phases and elements may have used any of our builds. Put on one zero, their energies agreed within 0.13 meV per atom in nine of ten, but about one magnetic run in fifty ended in another state."}, "notes": ["r²SCAN puts the magnetic metals Cr, Fe and Co too low in energy beside many of their compounds, so one that has been made can seem unstable, most of all where that element is among its competing phases."], "values": {"magnetic_order": "none", "kind_of_order_is_decided_in_this_method": true, "net_moment_μB_per_formula_unit": 0.0}, "structure": {"cell": {"a": 4.596, "b": 8.043, "c": 6.407}, "sites": [["Ti", "4k", 0.25, 0.25, 0.6645], ["Cr", "2a", 0, 0, 0], ["Si", "4g", 0, 0.3338, 0], ["Si", "8l", 0.2416, 0.4221, 0.3269]], "relaxed_in": "r²SCAN", "starting_structure": "a calculated one from the Materials Project"}, "ground_state": {"method": "r²SCAN", "program": "dft", "energy_above_hull_meV_per_atom": 62}, "notes_on_the_results": {"notes": ["No lower state came from starting with parallel or opposed spins."]}}